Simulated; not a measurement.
{"formula": "K3NaSn3Se8", "space_group": "P4/nbm", "property": "spin–orbit splittings at the band edges", "method": {"name": "r²SCAN with spin–orbit coupling", "program": "dft", "known_error": "In our tests on 11 semiconductors with no atom heavier than tellurium, r²SCAN's split-off energies were typically 5% under the measured ones (in Carrier and Wei, arXiv:cond-mat/0403409), while its gaps are usually too narrow, and its spin splittings have had only one test against measurement (Sakano et al., arXiv:1205.3005)."}, "notes": ["The bands, and so the gap, were made self-consistent with spin–orbit coupling, with no atom moved.", "The crystal has an inversion, which with time reversal keeps every level twofold, so no band's spins are split.", "The remaining notes are on the crystal's structure and ground state.", "The gap in r²SCAN+rVV10 is typically 20 to 30% too narrow, by our tests."], "values": {"r²SCAN_gap_without_the_coupling_eV": 1.88, "r²SCAN_gap_with_the_coupling_eV": 1.79, "valence_top_at": "Z", "conduction_bottom_at": "Γ", "valence_spin_splitting_meV": 0, "valence_spin_splitting_coefficient_α_eV_Å": 0, "conduction_spin_splitting_meV": 0, "conduction_spin_splitting_coefficient_α_eV_Å": 0}, "measured": ["Measured on NaK3Sn3Se8 (tetragonal): band gap 2.2 eV."], "structure": {"origin_choice": 2, "cell": {"a": 8.1, "c": 13.712}, "sites": [["K", "2a", 0.25, 0.25, 0], ["K", "4g", 0.25, 0.25, 0.2743], ["Na", "2c", 0.75, 0.25, 0], ["Sn", "2d", 0.75, 0.25, 0.5], ["Sn", "4h", 0.75, 0.25, 0.2445], ["Se", "8m", 0.0671, 0.9329, 0.145], ["Se", "8m", 0.0837, 0.9163, 0.6232]], "relaxed_in": "r²SCAN+rVV10", "starting_structure": "a measured one from the Crystallography Open Database"}, "ground_state": {"method": "r²SCAN+rVV10", "program": "dft", "energy_above_hull_meV_per_atom": 0, "magnetic_order": "none"}, "notes_on_the_results": {"notes": ["Without the coupling, neither edge is a threefold level that lies clear of the other bands, so no split-off energy is given."]}, "run_times": {"this_property": ["r²SCAN single point (30 atoms, 18 k-points): 52 s on 4 vCPUs (Intel Xeon).", "r²SCAN single point (30 atoms, 75 k-points): 21 s on 16 vCPUs (Intel Xeon).", "r²SCAN single point with band energies, 2 runs (30 atoms, 18 k-points): 60 s (bands at 28 k-points) and 67 s (bands at 46 k-points) on 16 vCPUs (Intel Xeon).", "r²SCAN+SOC single point with band energies (30 atoms, 18 k-points, with a search for the band edges over many further k-points): 52 s on 16 vCPUs (Intel Xeon).", "Together these used 57 vCPU-minutes."]}}